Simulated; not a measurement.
{"formula": "ZnGeP2", "space_group": "I-42d", "property": "how the gap and the moments change with volume and pressure", "method": {"name": "a calculation under pressure, starting from the crystal as relaxed in vdW-DF3-opt2", "program": "VASP 6.6.1", "run_in": "vdW-DF3-opt2", "as_run": ["VASP calculated the response to pressure, in vdW-DF3-opt2."], "in_general": "The crystal is held at 2% less and more volume, or 1% if its gap is narrow, with its shape and atoms relaxed, in the ground state's own method and magnetic order. The gap is that method's own, and not a hybrid's. No slope counts where the two sides differ widely, as when another band edge or spin state takes over. Our DFT code or VASP gives each cell's forces, stress, moments and levels. Our DFT code relaxes the atoms, and our own scripts do so for VASP, whose stress they correct for its cutoff. They also choose the cells and take differences."}, "notes": ["These calculations were built for searches that have targets. A number that is said to meet or count for no target, or not to be judged, is one that we don't rely on."], "caution": "Some of these results are doubtful; see the notes after them.", "values": {"gap's_slope_with_the_logarithm_of_the_volume_in_eV": null, "gap's_slope_with_pressure_in_meV_per_GPa": null, "least_direct_gap's_slope_with_the_logarithm_of_the_volume_in_eV": null, "growth_of_the_moments_for_1%_more_volume_in_%": null, "bulk_modulus_under_hydrostatic_pressure_in_GPa": 78}, "structure": {"cell": {"a": 5.464, "c": 10.772}, "sites": [["Zn", "4a", 0, 0, 0], ["Ge", "4b", 0, 0, 0.5], ["P", "8d", 0.2525, 0.25, 0.125]], "relaxed_in": "vdW-DF3-opt2", "starting_structure": "a measured one from the Crystallography Open Database"}, "notes_on_the_results": {"notes": ["VASP calculated the response to pressure, in vdW-DF3-opt2.", "Under pressure: with 2% less and more volume (steps of 0.02 in ln V), and the shape and atoms relaxed, the pressure changes by +1.63 and −1.50 GPa, which is a bulk modulus of 78.4 GPa. Each 1% of volume changes a by 0.34% and c by 0.32%.", "The vdW-DF3-opt2 gap changes by +9 meV when squeezed and by −51 meV when stretched. Those make no single slope, as the bottom of the conduction bands moves to another k-point when squeezed. The squeezed side alone gives a dE/d ln V of −0.45 eV and the stretched side −2.57, and neither counts for a target.", "The least direct gap changes by +95 meV when squeezed and by −140 meV when stretched. Those make no single slope. The squeezed side alone gives a dE/d ln V of −4.76 eV and the stretched side −6.99, and neither counts for a target."]}, "run_times": {"this_calculation": ["The learned potential PET-OMat, finite-difference Hessian to precondition DFT's relaxation, 5 runs (8 atoms): 9 to 11 s each on 4 vCPUs (AMD EPYC), summing to 48 s.", "VASP, vdW-DF3-opt2 relaxation in a fixed cell, 5 runs (8 atoms, 245 k-points): from 44 s (1 step) to 82 s (2 steps) on 16 vCPUs (AMD EPYC), summing to 4.7 min.", "VASP, vdW-DF3-opt2 single point with band energies, 3 runs (8 atoms, 75 k-points): from 32 s to 57 s (both of those: bands at 41 k-points) on 16 vCPUs (AMD EPYC), summing to 2.2 min.", "Together these used 1.9 vCPU-hours."]}}